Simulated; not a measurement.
{"formula": "Sc2Co", "space_group": "I4/mcm", "property": "magnetocrystalline anisotropy and orbital moments", "method": {"name": "r²SCAN with spin–orbit coupling, in the projected form, by second variation, summed by tetrahedra", "program": "dft", "known_error": "On 20 ferromagnetic metals in our tests, given their measured structures and orders, it had the measured easy direction for 16 and the anisotropy constant within a factor of two for 10, but another order can reverse its sign. r²SCAN has no unique form for spins that can tilt. On 60 random magnets with small cells, in the DFT code but with smearing, older PAW data and coarser k-meshes, the spin–orbit part in its multicollinear form, which we trust less, differed from the projected form's by a median of 21%, and had the other sign for 6. In the projected form, second variation came within 10% of self-consistent runs for 56 of the 58 of those that had both."}, "notes": ["The anisotropy is for 0 K, and includes the dipolar energy. We haven't tested the orbital moments against measurements.", "The remaining notes are on the crystal's structure and ground state.", "r²SCAN puts the magnetic metals Cr, Fe and Co too low in energy beside many of their compounds, so one that has been made can seem unstable, most of all where that element is among its competing phases.", "r²SCAN can give a metal moments that are too large, or that the real one lacks, and can choose the wrong order."], "caution": "The crystal's structure or ground state is in some doubt; see the notes after the results.", "values": {"anisotropy_constant_MJ_per_m3": -0.25, "anisotropy_energy_meV_per_magnetic_atom": -0.086, "easy_plane_at_right_angles_to": "c", "direction_is_clear_of_the_k_point_error": true, "orbital_moments_μB": {"spins along c": {"Co": 0.039}, "spins along a": {"Co": 0.042}}}, "structure": {"cell": {"a": 6.324, "c": 5.623}, "sites": [["Sc", "8h", 0.1799, 0.6799, 0], ["Co", "4a", 0, 0, 0.25]], "relaxed_in": "r²SCAN", "starting_structure": "a measured one from the Crystallography Open Database"}, "ground_state": {"method": "r²SCAN", "program": "dft", "energy_above_hull_meV_per_atom": 63, "magnetic_order": "antiferromagnetic"}, "notes_on_the_results": {"notes": ["In the calculated order, spins are opposed in all of the Co–Co pairs at 2.81 Å. The real crystal's pattern can be another.", "Spin–orbit coupling is added to the collinear state by second variation. In r²SCAN the spin moments within atomic spheres are Co ±0.91 μB.", "The spins lie in the plane at right angles to c. Along c they cost 0.086 meV per magnetic atom more, so K = −0.245 MJ/m³, to within about 0.009 from the k-points and how they are summed.", "In meV per magnetic atom, the energy along a less that along c is made of −0.079 from spin–orbit coupling in second variation with smearing, −0.007 from removing the smearing and −0.001 from the dipolar fields between the atoms (without a sample's shape). Half the change in each element's spin–orbit energy is Sc +0.026, Co −0.104. That splits what two elements cause together equally between them, and would add up to the first part if second order were exact.", "Orbital moments are means over a site's atoms, projected on orthogonalised (Löwdin) atomic orbitals, in second variation, and positive where parallel to the atom's spin.", "The dipolar part is summed over the spin density of the run without spin–orbit coupling. It leaves out each atom's field on itself, taking an atom to be all the points that lie nearest to it. With touching spheres as the atoms, it would be +0.000 meV per magnetic atom, in place of −0.001.", "In its projected form, r²SCAN sees the spin density only along the direction that is being tested, so a tilt of the spins away from that direction has no exchange field.", "The finest k-mesh has 2,000 points. The directions' energies are summed on it by tetrahedra, which have no smearing but converge more slowly with the k-mesh. The density, the spin and orbital moments and the elements' shares have a Gaussian smearing of 0.1 eV. The PAW data and the cutoff, of 561 eV, are the defaults of the DFT code.", "The remaining notes are on the crystal's structure and ground state.", "Learned potentials relaxed some other structures of this formula and put them higher, and DFT didn't calculate them, so one may still be lower."]}, "run_times": {"this_property": ["r²SCAN single point (12 atoms, 250 k-points, spin-polarised): 58 s on 4 vCPUs (Intel Xeon).", "NumPy and SciPy, dipolar sum over the spin density: 8 s on 4 vCPUs (Intel Xeon).", "r²SCAN single point with force-theorem magnetic anisotropy, continued from the converged state (12 atoms, 250 k-points, 2,000-point k-mesh for the non-self-consistent bands, spin-polarised): 7.8 min on 4 vCPUs (Intel Xeon).", "Together these used 36 vCPU-minutes."]}}